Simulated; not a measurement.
{"material": "Ta₃B₄ on Si(111)", "family": "metallic compounds on silicon and germanium", "design": {"semiconductor": "Si", "face": "(111)", "contact": "Ta3B4"}, "name": "Ta₃B₄ on Si(111)", "semiconductor": "Si", "semiconductor_face": "(111)", "contact": "Ta3B4", "contact_structure": "relaxed from COD 1511517", "contact_space_group": "Immm", "spin": "none, so any magnetic order is left out", "terminating_element": null, "segregated_element": null, "method": "Periodic cells of alternating semiconductor and contact, each with two interfaces and its own orientation of the contact, which takes the strain. The learned potential PET-MAD chose each cell's endings and arrangement. Our DFT code then relaxed all but the semiconductor's middle in r²SCAN (PAW, 480 eV). A barrier joins r²SCAN's Fermi level to the bulk's HSE06 band edges through the electrostatic potential in that middle, with spin–orbit coupling in the valence edge. It and the interface energy are means of the cell's two interfaces. The interface energy is against the bulk semiconductor and the strained contact, whose strain energy is the learned potential's, at the chemical potentials given, which are in the middle of any range that is left free, and against the pure element for any added atoms. That with no reservoir has each cell at the potentials that favour it least, of those that the two crystals allow. A relaxation has settled once its forces are under 0.12 eV/Å and the next step promises under 0.03 eV, or once they are under 0.35 eV/Å and two steps have gained under 0.03 eV.", "check_against_measurements": {"summary": "This method failed its comparison with measurements on such contacts. Against published barriers of 12 compound contacts on Si and Ge, half of them sputtered nitrides and most with one reading, it was 0.30 eV off (root mean square). The difference between two contacts was 0.36 eV off, which is worse than the 0.26 eV of predicting none, and had the right sign in only 7 of 18 pairs that differ by 0.2 eV or more. Three of the nitrides, including the worst miss, had an amorphous layer at the interface, which the calculation lacks, but it fails without them too. SiGe and interface energies are unchecked. So these values are this method's, and aren't known to be a real contact's.", "properties": {}}, "notes": ["with one cell, the barrier is that of the arrangement found, and another search could give a different one", "every interface is clean and at 0 K; the search lets the outer 3 to 4 Å of each crystal mix, which for a reactive metal can take up most or all of the contact, as that may be only 11 Å thick", "the search is short and can miss the lowest arrangement, and the barriers have no image lowering or band bending", "the k-mesh is shifted to leave out the zone's centre, so states at a band's very edge aren't sampled; a negative barrier means that the Fermi level lies in the band, and its size is rough", "VASP supplied the band edges' small steps from the k-mesh to the true extrema, and the spin–orbit shift"], "electron_barrier_eV": 0.43, "hole_barrier_eV": 0.69, "hse06_band_gap_eV": 1.12, "interface_energy_J_per_m2": 1.59, "interface_energy_with_no_reservoir_J_per_m2": 2.44, "values_are": "means over the cells", "cells_without_a_result": 0, "barrier_standard_error_eV": 0.14, "barrier_standard_error_is": "from the 0.14 eV by which such a contact's cells usually scatter", "chemical_potentials_against_the_elements_eV": {"Si": 0.0, "Ta": -0.96, "B": -0.72}, "cells": [{"contact_face": "(001)", "contact_strains_percent": [2.3, 1.4], "area_angstrom2": 64.1, "formula": "B48Si81Ta43", "electron_barrier_eV": 0.43, "hole_barrier_eV": 0.69, "interface_energy_J_per_m2": 1.59, "rough_electron_barriers_at_the_semiconductors_upper_and_lower_faces_from_the_field_in_its_middle_eV": [0.56, 0.31], "k_mesh": [4, 4, 1], "largest_force_eV_per_angstrom": 0.112, "relaxation_settled": true, "thickest_mixed_layer_angstrom": 0.3, "contact_atoms": 91, "contact_atoms_over_3.6_angstrom_from_the_semiconductors": 57, "structure_from_the_learned_potential": {"lattice_angstrom": [[0.0, 6.662, 0.0], [-9.616, -3.331, 0.0], [3.195, 4.356, 40.941]], "species": ["Ta", "Ta", "Ta", "Ta", "Ta", "Ta", "B", "B", "B", "B", "B", "B", "B", "B", "B", "B", "B", "B", "Ta", "Ta", "Ta", "Ta", "Ta", "Ta", "Si", "Si", "Si", "Si", "Si", "Ta", "Si", "Si", "Si", "Si", "Si", "Si", "Si", "Si", "Si", "Si", "Si", "Si", "Si", "Si", "Si", "Si", "Si", "Si", "Si", "Si", "Si", "Si", "Si", "Si", "Si", "Si", "Si", "Si", "Si", "Si", "Si", "Si", "Si", "Si", "Si", "Si", "Si", "Si", "Si", "Si", "Si", "Si", "Si", "Si", "Si", "Si", "Si", "Si", "Si", "Si", "Si", "Si", "Si", "Si", "Si", "Si", "Si", "Si", "Si", "Si", "Si", "Si", "Si", "Si", "Si", "Si", "Si", "Si", "Si", "Si", "Si", "Si", "Si", "Si", "Si", "Si", "Ta", "Ta", "Ta", "Ta", "Ta", "Ta", "B", "B", "B", "B", "B", "B", "B", "B", "B", "B", "B", "B", "Ta", "Ta", "Ta", "Ta", "Ta", "Ta", "Ta", "Ta", "Ta", "Ta", "Ta", "Ta", "B", "B", "B", "B", "B", "B", "B", "B", "B", "B", "B", "B", "Ta", "Ta", "Ta", "Ta", "Ta", "Ta", "B", "B", "B", "B", "B", "B", "B", "B", "B", "B", "B", "B", "Ta", "Ta", "Ta", "Ta", "Ta", "Ta"], "cartesian_positions_angstrom": [[-8.324, -1.55, -14.542], [-5.133, 1.781, -14.542], [-5.133, -1.547, -14.542], [-8.324, 1.784, -14.542], [-1.92, 5.118, -14.538], [-1.92, 1.778, -14.537], [-0.316, 3.448, -13.846], [-3.527, 3.447, -13.845], [-0.318, 0.116, -13.805], [-3.524, 0.116, -13.804], [-6.72, 0.114, -13.796], [-6.739, 3.446, -13.796], [-8.323, 0.118, -12.863], [-5.133, 3.448, -12.861], [-1.92, 3.446, -12.86], [-5.114, 0.115, -12.828], [-8.34, 3.446, -12.828], [-1.919, 0.115, -12.765], [-0.315, 1.819, -12.038], [-0.321, 5.073, -12.043], [-3.516, 5.073, -12.043], [-3.522, 1.818, -12.038], [-6.727, -1.552, -11.994], [-6.726, 1.779, -11.994], [-5.196, 3.442, -10.634], [-8.253, 0.112, -10.634], [-8.546, 3.443, -10.591], [-4.897, 0.112, -10.588], [-1.916, 3.451, -10.557], [-1.915, 0.189, -10.31], [-3.874, 0.002, -8.289], [-9.582, 3.333, -8.292], [-5.702, 3.367, -8.262], [-7.755, 0.035, -8.259], [-1.921, 3.4, -8.189], [-1.92, 1.16, -7.503], [-5.787, 1.141, -7.49], [-7.671, -2.192, -7.489], [-3.841, 4.483, -7.423], [-0.002, 4.484, -7.424], [-7.693, -2.221, -5.104], [-3.846, 4.442, -5.104], [-5.77, 1.11, -5.104], [0.0, 4.442, -5.104], [-1.923, 1.11, -5.104], [-5.77, -1.11, -4.318], [-1.923, 5.552, -4.318], [-3.846, 2.221, -4.318], [-7.693, 2.221, -4.318], [0.0, 2.221, -4.318], [-5.77, -1.11, -1.963], [-1.923, 5.552, -1.963], [-3.846, 2.221, -1.963], [-7.693, 2.221, -1.963], [0.0, 2.221, -1.963], [-3.846, 0.0, -1.178], [0.0, 6.662, -1.178], [-1.923, 3.331, -1.178], [-5.77, 3.331, -1.178], [-7.693, 0.0, -1.178], [-3.846, 0.0, 1.178], [0.0, 6.662, 1.178], [-1.923, 3.331, 1.178], [-5.77, 3.331, 1.178], [-7.693, 0.0, 1.178], [-1.923, 1.11, 1.963], [-7.693, -2.221, 1.963], [0.0, 4.442, 1.963], [-3.846, 4.442, 1.963], [-5.77, 1.11, 1.963], [-1.923, 1.11, 4.318], [-7.693, -2.221, 4.318], [0.0, 4.442, 4.318], [-3.846, 4.442, 4.318], [-5.77, 1.11, 4.318], [0.0, 2.221, 5.104], [-5.77, -1.11, 5.104], [-7.693, 2.221, 5.104], [-1.923, 5.552, 5.104], [-3.846, 2.221, 5.104], [-7.704, 2.211, 7.45], [-5.768, -1.12, 7.45], [-1.926, 5.534, 7.454], [-0.014, 2.23, 7.48], [-3.846, 2.224, 7.48], [-3.842, -0.013, 8.222], [-0.013, 6.655, 8.221], [-7.68, -0.008, 8.238], [-5.792, 3.324, 8.238], [-1.932, 3.342, 8.324], [-3.84, -0.006, 10.57], [-0.031, -0.001, 10.569], [-7.65, 0.009, 10.595], [-5.842, 3.335, 10.596], [-1.934, 3.386, 10.743], [-1.937, 1.112, 11.367], [-7.785, -2.203, 11.372], [-5.702, 1.124, 11.374], [-3.975, 4.472, 11.436], [-9.516, 1.147, 11.44], [-8.474, 1.141, 13.721], [-5.007, 4.47, 13.723], [-5.18, 1.127, 13.741], [-8.3, -2.204, 13.741], [-1.931, 1.124, 13.759], [-1.928, 4.467, 13.779], [-6.745, -0.533, 15.114], [-6.738, 2.798, 15.114], [-3.532, 2.772, 15.145], [-0.334, 2.772, 15.146], [-3.534, -0.509, 15.16], [-0.333, 6.155, 15.161], [-8.35, 1.134, 15.943], [-5.134, 4.464, 15.945], [-1.934, 4.466, 15.954], [-5.145, 1.133, 15.962], [-8.338, -2.199, 15.963], [-1.934, 1.134, 15.98], [-6.747, 1.134, 16.913], [-6.738, -2.197, 16.914], [-3.537, 4.464, 16.931], [-0.332, 4.464, 16.931], [-3.539, 1.136, 16.948], [-0.33, 1.136, 16.949], [-5.142, 2.801, 17.653], [-8.34, -0.53, 17.653], [-5.143, -0.532, 17.653], [-8.339, 2.799, 17.654], [-1.933, 2.801, 17.667], [-1.933, -0.532, 17.668], [-3.537, 4.469, 19.472], [-3.538, 1.138, 19.476], [-6.741, -2.193, 19.47], [-6.742, 1.138, 19.47], [-0.328, 1.138, 19.476], [-0.329, 4.469, 19.472], [-1.934, 2.803, 20.177], [-1.934, -0.529, 20.178], [-5.14, 2.802, 20.174], [-5.14, -0.528, 20.174], [-8.344, 2.802, 20.174], [-8.344, -0.528, 20.174], [-3.538, 2.803, 21.145], [-3.538, -0.529, 21.145], [-6.742, 2.802, 21.143], [-6.742, -0.528, 21.143], [-0.331, 6.133, 21.145], [-0.331, 2.803, 21.145], [-5.14, 1.137, 22.03], [-5.14, 4.468, 22.029], [-8.344, 1.137, 22.029], [-8.344, -2.194, 22.029], [-1.934, 4.468, 22.03], [-1.934, 1.137, 22.03], [-3.536, 2.804, 22.914], [-3.536, -0.528, 22.914], [-6.741, 2.802, 22.914], [-6.741, -0.526, 22.914], [-0.33, 6.133, 22.915], [-0.33, 2.805, 22.914], [-5.138, 2.804, 23.885], [-5.138, -0.527, 23.885], [-8.343, 2.804, 23.886], [-8.343, -0.526, 23.885], [-1.932, -0.527, 23.885], [-1.932, 2.804, 23.885], [-3.534, 1.138, 24.587], [-3.533, 4.47, 24.587], [-6.739, 1.138, 24.59], [-6.738, -2.192, 24.583], [-0.328, 4.469, 24.59], [-0.328, 1.139, 24.584]]}, "structure_relaxed_in_r2scan": {"lattice_angstrom": [[0.0, 6.662, 0.0], [-9.616, -3.331, 0.0], [3.192, 4.381, 40.945]], "species": ["Ta", "Ta", "Ta", "Ta", "Ta", "Ta", "B", "B", "B", "B", "B", "B", "B", "B", "B", "B", "B", "B", "Ta", "Ta", "Ta", "Ta", "Ta", "Ta", "Si", "Si", "Si", "Si", "Si", "Ta", "Si", "Si", "Si", "Si", "Si", "Si", "Si", "Si", "Si", "Si", "Si", "Si", "Si", "Si", "Si", "Si", "Si", "Si", "Si", "Si", "Si", "Si", "Si", "Si", "Si", "Si", "Si", "Si", "Si", "Si", "Si", "Si", "Si", "Si", "Si", "Si", "Si", "Si", "Si", "Si", "Si", "Si", "Si", "Si", "Si", "Si", "Si", "Si", "Si", "Si", "Si", "Si", "Si", "Si", "Si", "Si", "Si", "Si", "Si", "Si", "Si", "Si", "Si", "Si", "Si", "Si", "Si", "Si", "Si", "Si", "Si", "Si", "Si", "Si", "Si", "Si", "Ta", "Ta", "Ta", "Ta", "Ta", "Ta", "B", "B", "B", "B", "B", "B", "B", "B", "B", "B", "B", "B", "Ta", "Ta", "Ta", "Ta", "Ta", "Ta", "Ta", "Ta", "Ta", "Ta", "Ta", "Ta", "B", "B", "B", "B", "B", "B", "B", "B", "B", "B", "B", "B", "Ta", "Ta", "Ta", "Ta", "Ta", "Ta", "B", "B", "B", "B", "B", "B", "B", "B", "B", "B", "B", "B", "Ta", "Ta", "Ta", "Ta", "Ta", "Ta"], "cartesian_positions_angstrom": [[-8.321, -1.565, -14.533], [-5.135, 1.765, -14.53], [-5.135, -1.582, -14.533], [-8.323, 1.75, -14.53], [-1.922, 5.086, -14.552], [-1.919, 1.756, -14.548], [-0.319, 3.425, -13.858], [-3.521, 3.422, -13.859], [-0.314, 0.091, -13.812], [-3.526, 0.09, -13.814], [-6.714, 0.091, -13.764], [-6.743, 3.423, -13.764], [-8.319, 0.09, -12.842], [-5.136, 3.427, -12.842], [-1.919, 3.421, -12.867], [-5.105, 0.091, -12.811], [-8.349, 3.424, -12.81], [-1.918, 0.09, -12.782], [-0.324, 1.804, -12.044], [-0.335, 5.036, -12.05], [-3.503, 5.034, -12.053], [-3.511, 1.801, -12.046], [-6.725, -1.576, -11.953], [-6.731, 1.756, -11.953], [-5.124, 3.42, -10.617], [-8.326, 0.083, -10.615], [-8.643, 3.414, -10.563], [-4.81, 0.07, -10.564], [-1.92, 3.414, -10.551], [-1.916, 0.173, -10.318], [-3.898, 0.013, -8.292], [-9.56, 3.346, -8.292], [-5.685, 3.383, -8.287], [-7.771, 0.05, -8.285], [-1.92, 3.399, -8.212], [-1.916, 1.168, -7.506], [-5.796, 1.156, -7.492], [-7.658, -2.176, -7.492], [-3.831, 4.486, -7.419], [-0.008, 4.484, -7.42], [-7.693, -2.221, -5.104], [-3.846, 4.442, -5.104], [-5.77, 1.11, -5.104], [0.0, 4.442, -5.104], [-1.923, 1.11, -5.104], [-5.77, -1.11, -4.318], [-1.923, 5.552, -4.318], [-3.846, 2.221, -4.318], [-7.693, 2.221, -4.318], [0.0, 2.221, -4.318], [-5.77, -1.11, -1.963], [-1.923, 5.552, -1.963], [-3.846, 2.221, -1.963], [-7.693, 2.221, -1.963], [0.0, 2.221, -1.963], [-3.846, 0.0, -1.178], [0.0, 6.662, -1.178], [-1.923, 3.331, -1.178], [-5.77, 3.331, -1.178], [-7.693, 0.0, -1.178], [-3.846, 0.0, 1.178], [0.0, 6.662, 1.178], [-1.923, 3.331, 1.178], [-5.77, 3.331, 1.178], [-7.693, 0.0, 1.178], [-1.923, 1.11, 1.963], [-7.693, -2.221, 1.963], [0.0, 4.442, 1.963], [-3.846, 4.442, 1.963], [-5.77, 1.11, 1.963], [-1.923, 1.11, 4.318], [-7.693, -2.221, 4.318], [0.0, 4.442, 4.318], [-3.846, 4.442, 4.318], [-5.77, 1.11, 4.318], [0.0, 2.221, 5.104], [-5.77, -1.11, 5.104], [-7.693, 2.221, 5.104], [-1.923, 5.552, 5.104], [-3.846, 2.221, 5.104], [-7.71, 2.199, 7.445], [-5.761, -1.133, 7.445], [-1.928, 5.513, 7.455], [-0.013, 2.215, 7.485], [-3.842, 2.214, 7.485], [-3.833, -0.027, 8.218], [-0.02, 6.636, 8.217], [-7.669, -0.025, 8.221], [-5.801, 3.306, 8.222], [-1.927, 3.324, 8.345], [-3.835, -0.004, 10.563], [-0.03, -0.005, 10.561], [-7.643, 0.013, 10.572], [-5.84, 3.343, 10.573], [-1.935, 3.397, 10.796], [-1.931, 1.106, 11.387], [-7.792, -2.2, 11.366], [-5.688, 1.132, 11.368], [-3.998, 4.476, 11.453], [-9.484, 1.146, 11.453], [-8.498, 1.138, 13.689], [-4.993, 4.48, 13.692], [-5.174, 1.141, 13.694], [-8.306, -2.178, 13.694], [-1.931, 1.119, 13.745], [-1.927, 4.504, 13.778], [-6.737, -0.522, 15.094], [-6.746, 2.806, 15.09], [-3.53, 2.78, 15.143], [-0.329, 2.776, 15.153], [-3.535, -0.488, 15.17], [-0.328, 6.174, 15.159], [-8.344, 1.136, 15.933], [-5.137, 4.472, 15.93], [-1.932, 4.476, 15.942], [-5.148, 1.149, 15.936], [-8.33, -2.187, 15.933], [-1.932, 1.148, 15.961], [-6.746, 1.143, 16.895], [-6.734, -2.188, 16.896], [-3.533, 4.473, 16.924], [-0.332, 4.475, 16.924], [-3.543, 1.152, 16.932], [-0.322, 1.147, 16.934], [-5.145, 2.808, 17.645], [-8.334, -0.529, 17.648], [-5.141, -0.514, 17.644], [-8.338, 2.811, 17.64], [-1.931, 2.807, 17.661], [-1.934, -0.519, 17.66], [-3.538, 4.474, 19.453], [-3.537, 1.142, 19.459], [-6.741, -2.191, 19.453], [-6.738, 1.144, 19.453], [-0.329, 1.143, 19.458], [-0.328, 4.475, 19.453], [-1.931, 2.81, 20.171], [-1.933, -0.523, 20.17], [-5.138, 2.807, 20.167], [-5.138, -0.523, 20.166], [-8.343, 2.809, 20.165], [-8.342, -0.522, 20.166], [-3.535, 2.809, 21.134], [-3.537, -0.525, 21.134], [-6.74, 2.807, 21.132], [-6.741, -0.522, 21.13], [-0.33, 6.138, 21.133], [-0.332, 2.811, 21.134], [-5.141, 1.14, 22.03], [-5.139, 4.473, 22.026], [-8.342, 1.143, 22.025], [-8.342, -2.191, 22.026], [-1.935, 4.474, 22.031], [-1.935, 1.143, 22.027], [-3.535, 2.807, 22.923], [-3.537, -0.525, 22.925], [-6.742, 2.807, 22.919], [-6.741, -0.522, 22.918], [-0.331, 6.137, 22.919], [-0.329, 2.809, 22.92], [-5.139, 2.809, 23.893], [-5.14, -0.524, 23.891], [-8.346, 2.803, 23.884], [-8.343, -0.52, 23.884], [-1.933, -0.524, 23.89], [-1.933, 2.807, 23.89], [-3.54, 1.142, 24.599], [-3.535, 4.473, 24.6], [-6.736, 1.141, 24.598], [-6.737, -2.189, 24.59], [-0.335, 4.474, 24.597], [-0.336, 1.143, 24.59]]}}], "notes_on_the_results": {"notes": ["the search could add or remove atoms at the chemical potentials given, as if from a reservoir, and the interface energy includes what that gained; had the two crystals been their only source, with pure elements left over, the same cells would give 2.44 J/m², or less if those elements reacted in turn"]}, "run_times": ["structure search with the learned potential PET-MAD, 3 runs (133 to 172 atoms): 955 to 981 s each on 16 vCPUs (AMD EPYC).", "r²SCAN relaxation in our DFT code (172 atoms): 213 s on 16 vCPUs (AMD EPYC).", "r²SCAN single point in our DFT code (172 atoms): 642 s on 16 vCPUs (AMD EPYC)."]}